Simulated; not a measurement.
{"material": "amorphous SiO₂/largely crystalline HfO₂ with an oxide layer of 50% In and 50% Mo", "family": "dipole layers between amorphous silica and largely crystalline hafnia", "design": {"dopant": "Mo", "codopant": "In", "share": 50}, "added_cations_1e14_per_cm2": {"In": 3.63, "Mo": 3.63}, "method": "Learned potentials made this structure. NEP89 quenched the two films, and PET-MAD relaxed them, and then, with every mass set to 25 u, melted the middle of the stack at 5000 K, held it at 3200 K for 4.5 ps, cooled it to 1400 K in 9 ps and then to 100 K, and relaxed it. r²SCAN at 500 eV (PAW, Γ point, dipole correction) then relaxed it for up to 12 steps, towards 0.12 eV/Å. Atoms tagged 0 stayed where the potentials put them, and those tagged 2 moved as one body. The undoped stacks' and crystalline oxides' values were calculated beforehand in the DFT code, with the same PAW files. A threshold shift is the vacuum step of a blank, which is the same stack with a layer of HfO₂, less this stack's.", "check_against_measurements": "This method missed its check: for six elements, differences between mean shifts were 0.32 V off, where 0.25 was allowed and predicting no change gives 0.44. That supports a large change's direction, and not its size. The other quantities are unchecked. No measured shift was compared for In. No measured shift was compared for Mo.", "limits": "There is no silicon channel, gate metal or fixed charge, and the layer was put at the interface by hand. The potentials have no explicit long-range electrostatics. PET-MAD's energies favour large dipoles more than r²SCAN's do, so it probably exaggerates differences between layers. The slab's free faces can set its gap. The melt's height is fixed by an assumed volume for each oxide, which the added thickness mostly repeats.", "note": "This is one small glass. Its step scatters from glass to glass by 0.6 to 1.2 V, depending on the layer, so only the mean of many is a prediction. A state's shares are as the DFT code divides it among the atoms, and another division would give other shares.", "zero_of_the_shifts": "The blank only adds HfO₂ to HfO₂, which should shift nothing, yet its vacuum step lies 0.26 ± 0.05 V from that of the stack with no layer, for an unknown cause. So the zero of these shifts is unsure by about that much, and those from the blank were mostly more negative than the measured ones. This layer's mean shift is negative from the blank and positive from the stack with no layer, so the calculation doesn't show which way it moves a threshold.", "threshold_shift_of_all_cells_V": {"mean": -0.236, "standard_error": 0.079, "cells": 126, "mean_from_the_stack_with_no_layer": 0.022}, "r2SCAN": {"vacuum_step_hafnia_less_silica_eV": 0.949, "slab_gap_eV": 0.505, "highest_filled_state_shares": {"O": 0.95, "Si": 0.0, "Hf": 0.05, "In": 0.0, "Mo": 0.0}, "lowest_empty_state_shares": {"O": 0.42, "Si": 0.03, "Hf": 0.0, "In": 0.01, "Mo": 0.54}, "threshold_shift_V": -2.594, "largest_force_left_eV_per_angstrom": 0.073, "dopants": {"In": {"effective_coordination_number": 4.6, "oxygen_bond_angstrom": 2.101, "share_of_its_oxygens_on_Si": 0.35, "share_of_its_oxygens_on_Hf": 0.29}, "Mo": {"effective_coordination_number": 3.78, "oxygen_bond_angstrom": 1.766, "share_of_its_oxygens_on_Si": 0.12, "share_of_its_oxygens_on_Hf": 0.38}}, "Si_O_Si_bridges": 43, "oxygens_on_one_Si": 10, "O_O_bonds": 0}, "structure_from_the_learned_potentials": {"cell_angstrom": [10.5, 10.5, 30.0], "elements": "O Si Si O O Si Si O O Si O O Si O O O O O Si O O O O O O O O O Si O O Si O O O Si Si O O O Si O O O Si O O Si O O Si Si Si O Si O O O O Si O O Si Si Si O Si Si O O O O O O Hf O Hf Hf O O O O Hf Hf O Hf O O O O O O Hf Hf O O Hf Hf O O Hf O O Hf Hf O O O O Hf Hf O O Hf O O Hf O O O O O Hf O O Hf O Hf O Hf O O O O Hf O O O Hf O O O O Hf O O O O O In O O Mo Mo In Mo O O In Mo O O O O O O O O In O", "tags": "01110100000101101000111101010101000000001111011110100011100101011101100111221122212122111222121122112212222111121121112212121211122222121122112111111111111111111111111111", "positions_angstrom": [[0.079, 10.281, 7.701], [7.937, 0.814, 14.074], [8.366, 5.279, 10.245], [0.925, 3.65, 9.858], [1.404, 2.57, 7.497], [7.05, 2.827, 9.107], [5.028, 10.358, 7.065], [2.867, 2.865, 5.387], [10.083, 4.404, 7.72], [9.795, 4.608, 6.109], [2.537, 8.238, 8.469], [6.895, 1.378, 9.808], [1.362, 2.436, 5.875], [3.624, 4.103, 16.985], [6.437, 0.082, 14.311], [9.0, 10.304, 5.542], [8.685, 6.524, 9.278], [5.268, 10.115, 8.644], [1.043, 3.939, 8.297], [8.203, 4.44, 5.758], [8.646, 9.068, 8.897], [9.342, 5.62, 11.516], [0.25, 10.46, 12.271], [0.695, 4.387, 16.414], [4.459, 1.349, 6.761], [0.931, 9.495, 15.056], [0.972, 0.906, 5.485], [6.77, 5.514, 10.982], [0.024, 10.211, 6.063], [1.156, 4.62, 12.29], [4.045, 9.175, 6.532], [3.923, 2.3, 11.814], [6.815, 3.069, 7.541], [0.403, 8.743, 5.542], [2.076, 5.134, 7.902], [9.358, 0.05, 8.753], [3.682, 5.298, 8.124], [0.218, 3.483, 5.348], [10.279, 6.094, 5.659], [7.656, 1.917, 5.422], [5.228, 4.667, 10.612], [0.589, 7.055, 12.976], [5.747, 3.576, 9.634], [2.344, 2.394, 11.65], [0.621, 7.326, 6.282], [4.149, 5.496, 9.731], [4.443, 1.358, 10.618], [5.632, 0.359, 10.061], [5.866, 9.736, 11.172], [2.228, 7.192, 6.071], [10.479, 0.218, 15.561], [4.264, 2.882, 6.233], [7.805, 0.562, 6.287], [8.265, 0.832, 7.832], [9.697, 1.002, 11.71], [4.148, 1.522, 13.237], [8.281, 3.777, 9.683], [6.435, 10.212, 6.283], [4.238, 3.925, 7.49], [0.534, 6.015, 11.792], [4.31, 6.599, 7.37], [0.259, 8.494, 10.076], [3.308, 7.849, 7.08], [1.03, 3.269, 11.429], [1.837, 7.956, 9.961], [9.61, 0.849, 10.088], [7.058, 3.302, 5.97], [9.671, 7.833, 9.028], [1.398, 6.403, 10.445], [5.545, 3.432, 5.353], [0.199, 7.421, 7.867], [10.202, 2.524, 11.91], [7.629, 5.579, 19.197], [8.756, 3.598, 17.268], [4.22, 3.818, 23.126], [0.338, 3.821, 24.6], [6.027, 9.264, 20.538], [3.381, 7.473, 19.282], [5.636, 5.573, 22.643], [3.106, 5.568, 22.838], [2.78, 0.317, 24.648], [9.917, 6.364, 18.011], [6.884, 2.068, 24.226], [7.096, 2.631, 16.67], [8.358, 5.569, 22.838], [6.885, 9.067, 24.226], [7.032, 0.568, 20.176], [6.566, 2.852, 18.657], [2.223, 5.729, 18.539], [8.03, 7.317, 24.65], [5.589, 3.821, 24.598], [5.633, 2.071, 22.641], [2.984, 3.694, 19.306], [1.635, 9.066, 24.228], [6.999, 7.4, 20.851], [9.65, 3.652, 20.921], [1.635, 5.567, 24.228], [4.222, 7.319, 23.127], [3.911, 9.398, 14.129], [2.519, 8.789, 17.847], [1.635, 2.068, 24.226], [0.339, 0.321, 24.599], [10.125, 0.368, 17.131], [9.472, 3.818, 23.126], [9.471, 7.32, 23.126], [0.338, 7.323, 24.602], [0.384, 2.072, 22.642], [6.949, 3.754, 20.959], [9.716, 0.317, 21.006], [8.545, 7.393, 19.448], [6.002, 5.615, 20.619], [3.107, 9.067, 22.838], [1.386, 2.684, 18.456], [8.29, 3.712, 19.466], [8.03, 0.317, 24.649], [4.908, 5.877, 18.696], [8.518, 0.085, 18.719], [4.478, 3.988, 20.75], [2.78, 7.315, 24.651], [3.106, 2.07, 22.837], [7.475, 0.786, 17.186], [8.357, 9.069, 22.838], [10.455, 2.486, 17.128], [2.781, 3.818, 24.652], [9.692, 7.496, 21.011], [9.47, 0.319, 23.125], [4.601, 0.33, 21.011], [5.647, 2.108, 20.443], [1.364, 7.007, 15.967], [4.22, 0.319, 23.125], [5.588, 0.323, 24.599], [0.386, 5.573, 22.644], [8.357, 2.07, 22.836], [5.588, 7.322, 24.602], [0.462, 9.158, 20.572], [0.385, 9.072, 22.642], [4.674, 9.043, 19.098], [1.596, 0.336, 20.038], [6.885, 5.567, 24.228], [5.635, 9.072, 22.643], [4.484, 7.121, 20.957], [4.062, 2.002, 19.033], [8.031, 3.817, 24.65], [0.453, 2.065, 20.513], [8.251, 0.879, 12.478], [5.568, 7.191, 12.796], [0.495, 1.72, 15.302], [8.307, 8.069, 12.813], [7.536, 5.674, 14.0], [3.275, 0.098, 18.889], [5.293, 2.163, 15.572], [1.906, 3.409, 20.821], [4.75, 0.702, 14.795], [0.912, 5.909, 17.232], [2.78, 8.688, 15.816], [7.248, 6.674, 12.694], [1.977, 7.928, 20.44], [4.596, 3.835, 11.861], [4.361, 8.878, 12.212], [4.782, 5.39, 16.921], [3.83, 0.182, 16.231], [9.832, 8.988, 18.909], [2.75, 8.598, 11.087], [7.333, 8.902, 18.894], [7.937, 2.201, 14.833], [6.255, 4.71, 16.281], [9.463, 1.96, 18.996], [4.174, 6.816, 16.069], [10.312, 8.843, 13.326], [9.101, 10.285, 14.681]]}, "structure_after_r2SCAN": {"cell_angstrom": [10.5, 10.5, 30.0], "elements": "O Si Si O O Si Si O O Si O O Si O O O O O Si O O O O O O O O O Si O O Si O O O Si Si O O O Si O O O Si O O Si O O Si Si Si O Si O O O O Si O O Si Si Si O Si Si O O O O O O Hf O Hf Hf O O O O Hf Hf O Hf O O O O O O Hf Hf O O Hf Hf O O Hf O O Hf Hf O O O O Hf Hf O O Hf O O Hf O O O O O Hf O O Hf O Hf O Hf O O O O Hf O O O Hf O O O O Hf O O O O O In O O Mo Mo In Mo O O In Mo O O O O O O O O In O", "tags": "01110100000101101000111101010101000000001111011110100011100101011101100111221122212122111222121122112212222111121121112212121211122222121122112111111111111111111111111111", "positions_angstrom": [[0.079, 10.281, 7.701], [8.11, 0.901, 14.107], [8.363, 5.309, 10.262], [0.964, 3.657, 9.858], [1.404, 2.57, 7.497], [7.064, 2.869, 9.115], [5.028, 10.358, 7.065], [2.867, 2.865, 5.387], [10.083, 4.404, 7.72], [9.795, 4.608, 6.109], [2.537, 8.238, 8.469], [6.899, 1.419, 9.795], [1.362, 2.436, 5.875], [3.836, 4.327, 16.884], [6.64, 0.143, 14.378], [9.0, 10.304, 5.542], [8.718, 6.541, 9.292], [5.268, 10.115, 8.644], [1.043, 3.939, 8.297], [8.203, 4.44, 5.758], [8.656, 9.07, 8.907], [9.325, 5.669, 11.542], [0.35, 10.442, 12.188], [0.896, 4.569, 16.364], [4.459, 1.349, 6.761], [1.156, 9.663, 15.044], [0.972, 0.906, 5.485], [6.788, 5.566, 10.973], [0.024, 10.211, 6.063], [1.146, 4.65, 12.29], [4.045, 9.175, 6.532], [3.991, 2.341, 11.819], [6.815, 3.069, 7.541], [0.403, 8.743, 5.542], [2.076, 5.134, 7.902], [9.358, 0.05, 8.753], [3.682, 5.298, 8.124], [0.218, 3.483, 5.348], [10.279, 6.094, 5.659], [7.656, 1.917, 5.422], [5.257, 4.725, 10.613], [0.591, 7.106, 12.972], [5.779, 3.654, 9.613], [2.409, 2.455, 11.682], [0.621, 7.326, 6.282], [4.15, 5.515, 9.72], [4.452, 1.42, 10.57], [5.633, 0.4, 10.049], [5.894, 9.793, 11.16], [2.228, 7.192, 6.071], [10.71, 0.387, 15.558], [4.264, 2.882, 6.233], [7.805, 0.562, 6.287], [8.265, 0.832, 7.832], [9.774, 0.99, 11.694], [4.319, 1.566, 13.196], [8.304, 3.807, 9.692], [6.435, 10.212, 6.283], [4.238, 3.925, 7.49], [0.533, 6.05, 11.814], [4.31, 6.599, 7.37], [0.297, 8.53, 10.056], [3.308, 7.849, 7.08], [1.078, 3.291, 11.441], [1.863, 7.962, 9.98], [9.624, 0.862, 10.071], [7.058, 3.302, 5.97], [9.697, 7.848, 9.044], [1.376, 6.421, 10.447], [5.545, 3.432, 5.353], [0.199, 7.421, 7.867], [10.264, 2.516, 11.89], [7.878, 5.769, 19.163], [8.976, 3.76, 17.202], [4.453, 4.019, 23.093], [0.571, 4.021, 24.568], [6.276, 9.441, 20.51], [3.618, 7.653, 19.26], [5.869, 5.773, 22.61], [3.339, 5.768, 22.805], [3.013, 0.517, 24.616], [10.137, 6.586, 17.902], [7.117, 2.268, 24.194], [7.31, 2.811, 16.652], [8.59, 5.769, 22.805], [7.118, 9.267, 24.194], [7.252, 0.771, 20.154], [6.778, 3.05, 18.608], [2.428, 5.934, 18.482], [8.262, 7.517, 24.617], [5.822, 4.021, 24.565], [5.866, 2.271, 22.608], [3.23, 3.9, 19.269], [1.868, 9.266, 24.195], [7.253, 7.593, 20.813], [9.891, 3.866, 20.869], [1.868, 5.767, 24.196], [4.454, 7.519, 23.094], [4.054, 9.521, 14.131], [2.739, 8.982, 17.849], [1.868, 2.268, 24.193], [0.572, 0.521, 24.567], [10.379, 0.545, 17.122], [9.705, 4.018, 23.093], [9.704, 7.52, 23.094], [0.571, 7.523, 24.57], [0.617, 2.272, 22.61], [7.195, 3.933, 20.917], [9.918, 0.51, 20.937], [8.792, 7.587, 19.405], [6.256, 5.809, 20.608], [3.34, 9.267, 22.805], [1.634, 2.903, 18.393], [8.523, 3.905, 19.429], [8.263, 0.517, 24.616], [5.129, 6.018, 18.665], [8.774, 0.283, 18.74], [4.722, 4.184, 20.711], [3.012, 7.515, 24.618], [3.339, 2.27, 22.804], [7.738, 0.987, 17.171], [8.589, 9.269, 22.805], [10.696, 2.67, 17.102], [3.014, 4.018, 24.619], [9.941, 7.688, 20.961], [9.703, 0.519, 23.092], [4.81, 0.52, 20.95], [5.876, 2.314, 20.417], [1.618, 7.161, 15.866], [4.453, 0.519, 23.092], [5.821, 0.523, 24.566], [0.619, 5.773, 22.611], [8.59, 2.27, 22.804], [5.821, 7.522, 24.569], [0.686, 9.354, 20.555], [0.618, 9.272, 22.609], [4.93, 9.206, 19.058], [1.809, 0.552, 20.038], [7.118, 5.767, 24.195], [5.868, 9.272, 22.61], [4.735, 7.312, 20.91], [4.294, 2.205, 18.986], [8.264, 4.017, 24.618], [0.687, 2.281, 20.498], [8.354, 0.87, 12.49], [5.685, 7.259, 12.764], [0.706, 1.882, 15.252], [8.417, 8.166, 12.801], [7.669, 5.814, 14.016], [3.532, 0.274, 19.002], [5.518, 2.337, 15.464], [2.166, 3.591, 20.775], [4.968, 0.828, 14.807], [1.141, 6.095, 17.16], [3.017, 8.828, 15.848], [7.379, 6.767, 12.683], [2.26, 8.196, 20.418], [4.65, 3.882, 11.852], [4.422, 8.931, 12.244], [5.023, 5.586, 16.879], [4.12, 0.313, 16.247], [10.08, 9.179, 18.87], [2.831, 8.556, 11.081], [7.581, 9.109, 18.875], [8.119, 2.333, 14.765], [6.49, 4.886, 16.244], [9.716, 2.171, 18.954], [4.461, 7.051, 16.048], [10.462, 8.931, 13.431], [9.312, 10.409, 14.703]]}, "run_times": ["melt and quench of 2 cells with the learned potential PET-MAD, 64 runs (170 atoms): 1,964 to 9,350 s each on 4 vCPUs (AMD EPYC, Intel Xeon).", "r²SCAN relaxation, 128 runs (170 atoms): 116 to 1,309 s each on 16 vCPUs (AMD EPYC, Intel Xeon).", "HSE06 single point, 4 runs (170 atoms): 805 to 995 s each on 16 vCPUs (Intel Xeon)."]}